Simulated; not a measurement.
{"formula": "Al2SeO6", "space_group": "Pnnm", "property": "effective masses", "method": {"name": "r²SCAN without spin–orbit coupling or phonons, as the bare bands' conductivity masses, averaged over each edge's carriers at 300 K", "program": "The DFT code and BoltzTraP2 26.3.1", "known_error": "In our tests against HSE06 with spin–orbit coupling, r²SCAN's mean masses were 8% off for the electrons of 12 semiconductors and 13% off for the holes of nine, which were mostly too light."}, "notes": ["A carrier's mass is the harmonic mean over directions.", "The distance to the next band is the least at one k-point, among the states within 0.1 eV of the edge.", "The remaining notes are on the crystal's structure and ground state.", "The gap in r²SCAN is typically 20 to 30% too narrow, by our tests."], "structure": {"cell": {"a": 4.474, "b": 4.775, "c": 7.928}, "sites": [["Al", "4e", 0, 0, 0.1912], ["Se", "2c", 0, 0.5, 0], ["O", "4g", 0.1995, 0.1852, 0], ["O", "8h", 0.2257, 0.6632, 0.163]], "relaxed_in": "r²SCAN", "starting_structure": "a calculated one from the Alexandria database"}, "values": {"electron_mass_mₑ": 0.74, "electron_masses_by_direction_mₑ": {"along b": 0.6, "along c": 0.71, "along a": 1.0}, "electron_density_of_states_mass_mₑ": 0.71, "effective_density_of_conduction_states_at_300_K_per_cm3": 1.5e+19, "conduction_bottom_at": "Γ", "distance_to_the_next_conduction_band_eV": 0.14, "hole_mass_mₑ": 1.8, "hole_masses_by_direction_mₑ": {"along c": 1.1, "along a": 2.3, "along b": 4.2}, "hole_density_of_states_mass_mₑ": 2.1, "effective_density_of_valence_states_at_300_K_per_cm3": 7.5e+19, "valence_top_at": "Γ", "distance_to_the_next_valence_band_eV": 0.41}, "ground_state": {"method": "r²SCAN", "program": "dft", "energy_above_hull_meV_per_atom": 38, "magnetic_order": "none"}, "run_times": {"this_property": ["r²SCAN single point with band energies, 5 runs (18 atoms, 75 k-points): from 7 s (bands at 72 k-points) to 13 s (bands at 320 k-points) on 16 vCPUs (AMD EPYC), summing to 46 s.", "BoltzTraP2, band interpolation and Boltzmann transport (18 atoms, 4 bands, 296 irreducible k-points): 6 s on 4 vCPUs (AMD EPYC).", "Together these used 13 vCPU-minutes."]}}